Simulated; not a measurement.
{"material": "amorphous SiO₂/largely crystalline HfO₂ with an oxide layer of 75% Y and 25% Mo", "family": "dipole layers between amorphous silica and largely crystalline hafnia", "design": {"dopant": "Y", "codopant": "Mo", "share": 25}, "added_cations_1e14_per_cm2": {"Mo": 1.81, "Y": 5.44}, "method": "Learned potentials made this structure. NEP89 quenched the two films, and PET-MAD relaxed them, and then, with every mass set to 25 u, melted the middle of the stack at 5000 K, held it at 3200 K for 4.5 ps, cooled it to 1400 K in 9 ps and then to 100 K, and relaxed it. r²SCAN at 500 eV (PAW, Γ point, dipole correction) then relaxed it for up to 12 steps, towards 0.12 eV/Å. Atoms tagged 0 stayed where the potentials put them, and those tagged 2 moved as one body. The undoped stacks' and crystalline oxides' values were calculated beforehand in the DFT code, with the same PAW files. A threshold shift is the vacuum step of a blank, which is the same stack with a layer of HfO₂, less this stack's.", "check_against_measurements": "This method missed its check: for six elements, differences between mean shifts were 0.32 V off, where 0.25 was allowed and predicting no change gives 0.44. That supports a large change's direction, and not its size. The other quantities are unchecked. No measured shift was compared for Mo. Measured with Y alone, in other stacks: −0.14 V for 0.1 nm of its oxide, and −0.22 V for 0.7 nm (Zheng et al., IEEE Transactions on Electron Devices, 2022).", "limits": "There is no silicon channel, gate metal or fixed charge, and the layer was put at the interface by hand. The potentials have no explicit long-range electrostatics. PET-MAD's energies favour large dipoles more than r²SCAN's do, so it probably exaggerates differences between layers. The slab's free faces can set its gap. The melt's height is fixed by an assumed volume for each oxide, which the added thickness mostly repeats.", "note": "This is one small glass. Its step scatters from glass to glass by 0.6 to 1.2 V, depending on the layer, so only the mean of many is a prediction. A state's shares are as the DFT code divides it among the atoms, and another division would give other shares.", "zero_of_the_shifts": "The blank only adds HfO₂ to HfO₂, which should shift nothing, yet its vacuum step lies 0.26 ± 0.05 V from that of the stack with no layer, for an unknown cause. So the zero of these shifts is unsure by about that much, and those from the blank were mostly more negative than the measured ones.", "threshold_shift_of_all_cells_V": {"mean": -0.419, "standard_error": 0.08, "cells": 128, "mean_from_the_stack_with_no_layer": -0.154}, "r2SCAN": {"vacuum_step_hafnia_less_silica_eV": -0.447, "slab_gap_eV": 2.03, "highest_filled_state_shares": {"Si": 0.0, "O": 0.95, "Hf": 0.05, "Y": 0.0, "Mo": 0.0}, "lowest_empty_state_shares": {"Si": 0.0, "O": 0.39, "Hf": 0.04, "Y": 0.01, "Mo": 0.57}, "threshold_shift_V": -1.575, "largest_force_left_eV_per_angstrom": 0.107, "dopants": {"Mo": {"effective_coordination_number": 4.67, "oxygen_bond_angstrom": 1.856, "share_of_its_oxygens_on_Si": 0.0, "share_of_its_oxygens_on_Hf": 0.9}, "Y": {"effective_coordination_number": 4.85, "oxygen_bond_angstrom": 2.211, "share_of_its_oxygens_on_Si": 0.52, "share_of_its_oxygens_on_Hf": 0.55}}, "Si_O_Si_bridges": 40, "oxygens_on_one_Si": 16, "O_O_bonds": 0}, "structure_from_the_learned_potentials": {"cell_angstrom": [10.5, 10.5, 30.0], "elements": "Si O Si O Si O Si Si O O O Si O Si O O O Si O O O O Si O Si O O O O Si O O O O O O Si Si Si Si Si O O O O O Si O O O O O O O O O Si O O O Si Si O O O Si O Si O O Si Si O O Hf Hf O O Hf O Hf O O O O Hf Hf O Hf O Hf O O Hf O O O O O Hf O Hf O O O O Hf O O O O Hf O O Hf O O Hf Hf O O Hf O Hf Hf O Hf O O O Hf O O O Hf O O O O O O Hf Hf O Y Mo Y O Y O O O O O O O Mo O O O Y O O O Y Y O", "tags": "01010000111111011111110110011001001011101000011110000010000101001101001012122112212112211222111221112121111122121111221112221212122122122212122211111111111111111111111", "positions_angstrom": [[3.743, 9.258, 7.437], [5.578, 3.015, 11.294], [0.996, 9.025, 6.596], [3.473, 1.628, 11.084], [5.669, 6.847, 7.603], [3.729, 0.395, 7.65], [1.188, 6.043, 6.276], [9.689, 3.949, 6.045], [5.721, 8.651, 12.883], [3.44, 7.118, 12.395], [9.582, 4.459, 14.226], [8.621, 0.296, 9.092], [1.472, 7.878, 10.71], [1.561, 4.187, 10.792], [6.398, 7.084, 9.028], [9.898, 6.916, 15.352], [1.164, 2.613, 11.071], [9.601, 5.326, 15.603], [0.213, 4.641, 10.073], [7.959, 7.641, 11.018], [8.512, 5.122, 11.881], [10.383, 1.194, 14.484], [3.985, 4.706, 6.398], [9.159, 2.598, 12.411], [1.954, 1.179, 11.116], [5.349, 4.508, 5.472], [6.988, 3.467, 7.305], [8.839, 0.325, 10.701], [1.271, 0.528, 12.45], [10.188, 5.199, 8.71], [9.614, 4.097, 7.672], [1.696, 0.005, 10.027], [8.946, 6.193, 8.995], [3.477, 3.138, 6.636], [1.655, 5.373, 12.018], [4.702, 2.614, 8.718], [8.607, 3.975, 13.021], [0.742, 7.755, 14.986], [4.854, 1.909, 10.239], [4.295, 1.884, 7.333], [5.861, 2.69, 12.948], [2.595, 9.152, 6.288], [4.532, 5.652, 7.648], [8.241, 4.316, 5.339], [0.747, 9.041, 8.206], [3.034, 4.313, 10.23], [1.8, 7.024, 12.087], [8.333, 9.102, 8.853], [0.986, 7.56, 13.357], [8.18, 1.117, 6.301], [0.695, 7.567, 5.929], [9.844, 1.242, 8.31], [0.072, 10.287, 6.107], [0.232, 5.026, 5.458], [7.751, 6.895, 13.594], [2.716, 5.594, 5.872], [6.854, 4.629, 6.154], [5.634, 1.477, 6.521], [7.288, 1.22, 8.712], [4.573, 3.426, 13.67], [9.772, 1.103, 6.659], [7.514, 6.41, 12.089], [5.046, 8.304, 7.1], [3.22, 8.6, 8.83], [8.142, 5.094, 16.278], [7.978, 7.507, 9.38], [6.85, 6.189, 6.664], [1.77, 8.97, 9.494], [0.929, 5.877, 7.887], [10.278, 2.436, 5.861], [4.263, 8.193, 13.4], [7.044, 1.832, 7.216], [5.534, 0.475, 10.28], [2.946, 3.089, 22.648], [9.702, 0.768, 12.526], [1.697, 6.58, 24.234], [5.801, 4.835, 24.658], [0.48, 9.335, 15.21], [2.97, 9.821, 20.569], [0.551, 4.831, 24.661], [1.698, 3.083, 24.234], [3.942, 10.42, 18.879], [8.196, 3.082, 22.648], [0.379, 0.832, 17.158], [6.042, 1.138, 13.145], [9.609, 8.331, 23.13], [6.948, 3.083, 24.235], [2.066, 4.968, 19.429], [3.948, 8.055, 16.663], [0.553, 8.331, 24.655], [4.36, 8.335, 23.13], [5.475, 10.084, 22.845], [0.862, 7.407, 18.181], [2.962, 3.218, 20.355], [1.686, 8.038, 20.514], [0.553, 1.333, 24.657], [8.195, 6.586, 22.648], [9.463, 1.517, 21.023], [3.93, 1.372, 20.93], [5.45, 1.484, 19.12], [2.994, 4.836, 24.606], [7.775, 3.619, 17.521], [0.223, 6.579, 22.845], [3.73, 2.567, 18.514], [9.324, 4.811, 21.064], [1.491, 2.065, 19.463], [7.357, 8.9, 18.244], [9.657, 8.044, 20.942], [0.226, 3.083, 22.844], [2.944, 10.082, 22.646], [6.807, 0.232, 18.59], [9.61, 4.831, 23.131], [4.107, 4.84, 20.96], [8.459, 9.597, 16.218], [2.52, 0.924, 17.809], [2.822, 1.804, 16.023], [8.245, 1.336, 24.606], [1.696, 10.081, 24.231], [10.239, 1.112, 19.306], [0.263, 4.812, 16.621], [4.167, 8.312, 20.977], [9.61, 1.334, 23.13], [5.802, 1.333, 24.66], [6.946, 6.584, 24.233], [8.275, 3.196, 20.578], [2.995, 8.333, 24.605], [3.159, 6.591, 20.367], [2.994, 1.335, 24.599], [6.557, 7.916, 19.647], [8.242, 4.834, 24.603], [4.36, 4.834, 23.131], [6.456, 2.463, 20.408], [8.245, 8.334, 24.606], [8.194, 10.085, 22.649], [1.867, 5.666, 17.477], [5.474, 3.084, 22.846], [2.945, 6.584, 22.648], [5.803, 8.336, 24.657], [5.975, 8.452, 16.79], [0.221, 10.082, 22.844], [6.033, 2.722, 17.349], [4.362, 1.333, 23.129], [6.948, 10.084, 24.235], [5.474, 6.585, 22.843], [6.749, 10.118, 11.741], [10.498, 8.381, 19.368], [4.365, 3.286, 15.971], [6.018, 5.982, 11.746], [2.099, 0.235, 14.605], [9.349, 9.839, 18.858], [1.276, 10.073, 19.296], [3.483, 7.06, 18.372], [7.094, 3.602, 13.525], [8.965, 7.474, 18.611], [8.389, 10.084, 13.394], [9.092, 2.624, 18.694], [9.566, 0.496, 15.936], [2.017, 7.201, 15.858], [3.323, 9.45, 13.561], [4.636, 7.475, 14.81], [7.087, 8.469, 14.716], [2.983, 9.769, 16.56], [7.483, 4.63, 19.173], [3.404, 4.972, 16.548], [7.969, 6.511, 20.376], [4.268, 4.938, 11.893], [8.508, 1.835, 16.259]]}, "structure_after_r2SCAN": {"cell_angstrom": [10.5, 10.5, 30.0], "elements": "Si O Si O Si O Si Si O O O Si O Si O O O Si O O O O Si O Si O O O O Si O O O O O O Si Si Si Si Si O O O O O Si O O O O O O O O O Si O O O Si Si O O O Si O Si O O Si Si O O Hf Hf O O Hf O Hf O O O O Hf Hf O Hf O Hf O O Hf O O O O O Hf O Hf O O O O Hf O O O O Hf O O Hf O O Hf Hf O O Hf O Hf Hf O Hf O O O Hf O O O Hf O O O O O O Hf Hf O Y Mo Y O Y O O O O O O O Mo O O O Y O O O Y Y O", "tags": "01010000111111011111110110011001001011101000011110000010000101001101001012122112212112211222111221112121111122121111221112221212122122122212122211111111111111111111111", "positions_angstrom": [[3.743, 9.258, 7.437], [5.546, 3.074, 11.278], [0.996, 9.025, 6.596], [3.473, 1.644, 11.067], [5.669, 6.847, 7.603], [3.729, 0.395, 7.65], [1.188, 6.043, 6.276], [9.689, 3.949, 6.045], [5.647, 8.732, 12.841], [3.375, 7.182, 12.322], [9.538, 4.494, 14.102], [8.619, 0.294, 9.102], [1.414, 7.87, 10.657], [1.557, 4.184, 10.762], [6.398, 7.084, 9.028], [9.771, 6.897, 15.285], [1.164, 2.608, 11.032], [9.487, 5.306, 15.508], [0.197, 4.636, 10.073], [7.933, 7.728, 10.99], [8.449, 5.247, 11.801], [10.394, 1.367, 14.4], [3.985, 4.706, 6.398], [9.083, 2.735, 12.197], [1.962, 1.176, 11.072], [5.349, 4.508, 5.472], [6.988, 3.467, 7.305], [8.829, 0.317, 10.715], [1.238, 0.535, 12.372], [10.188, 5.199, 8.71], [9.614, 4.097, 7.672], [1.733, 0.011, 9.977], [8.946, 6.193, 8.995], [3.477, 3.138, 6.636], [1.666, 5.37, 11.98], [4.702, 2.614, 8.718], [8.544, 4.07, 12.901], [0.574, 7.765, 14.882], [4.858, 1.937, 10.244], [4.295, 1.884, 7.333], [5.805, 2.782, 12.94], [2.595, 9.152, 6.288], [4.532, 5.652, 7.648], [8.241, 4.316, 5.339], [0.747, 9.041, 8.206], [3.016, 4.319, 10.171], [1.741, 7.026, 12.035], [8.346, 9.111, 8.813], [0.875, 7.526, 13.27], [8.18, 1.117, 6.301], [0.695, 7.567, 5.929], [9.844, 1.242, 8.31], [0.072, 10.287, 6.107], [0.232, 5.026, 5.458], [7.676, 6.996, 13.553], [2.716, 5.594, 5.872], [6.854, 4.629, 6.154], [5.634, 1.477, 6.521], [7.288, 1.22, 8.712], [4.512, 3.535, 13.63], [9.772, 1.103, 6.659], [7.45, 6.517, 12.05], [5.046, 8.304, 7.1], [3.22, 8.6, 8.83], [8.015, 5.063, 16.142], [7.98, 7.528, 9.362], [6.85, 6.189, 6.664], [1.768, 8.97, 9.48], [0.929, 5.877, 7.887], [10.278, 2.436, 5.861], [4.156, 8.306, 13.299], [7.044, 1.832, 7.216], [5.567, 0.517, 10.321], [2.627, 3.063, 22.527], [9.733, 0.968, 12.509], [1.378, 6.555, 24.113], [5.482, 4.809, 24.537], [0.286, 9.341, 15.024], [2.677, 9.816, 20.45], [0.232, 4.806, 24.539], [1.379, 3.057, 24.113], [3.656, 10.428, 18.766], [7.876, 3.056, 22.527], [0.041, 0.761, 16.974], [5.97, 1.234, 13.178], [9.29, 8.305, 23.009], [6.628, 3.057, 24.114], [1.789, 4.974, 19.318], [3.706, 8.046, 16.61], [0.234, 8.306, 24.533], [4.041, 8.309, 23.009], [5.156, 10.059, 22.723], [0.589, 7.4, 18.042], [2.669, 3.187, 20.245], [1.368, 8.014, 20.399], [0.234, 1.308, 24.536], [7.876, 6.56, 22.526], [9.192, 1.504, 20.87], [3.61, 1.35, 20.816], [5.183, 1.484, 18.971], [2.675, 4.811, 24.485], [7.532, 3.606, 17.374], [-0.096, 6.554, 22.723], [3.452, 2.575, 18.395], [9.029, 4.767, 20.938], [1.198, 2.055, 19.312], [7.132, 8.908, 18.224], [9.368, 8.009, 20.829], [-0.094, 3.058, 22.723], [2.625, 10.056, 22.525], [6.547, 0.265, 18.398], [9.291, 4.805, 23.01], [3.805, 4.809, 20.849], [8.225, 9.566, 16.133], [2.231, 0.933, 17.703], [2.583, 1.834, 15.944], [7.926, 1.311, 24.485], [1.377, 10.056, 24.11], [9.943, 1.091, 19.134], [0.146, 4.769, 16.508], [3.854, 8.298, 20.86], [9.291, 1.308, 23.009], [5.483, 1.307, 24.538], [6.627, 6.558, 24.112], [7.988, 3.154, 20.446], [2.676, 8.307, 24.484], [2.855, 6.571, 20.303], [2.675, 1.309, 24.478], [6.342, 8.009, 19.674], [7.922, 4.808, 24.482], [4.041, 4.809, 23.01], [6.156, 2.446, 20.285], [7.926, 8.308, 24.485], [7.875, 10.059, 22.528], [1.667, 5.694, 17.401], [5.155, 3.058, 22.724], [2.626, 6.558, 22.526], [5.484, 8.31, 24.536], [5.744, 8.34, 16.815], [-0.098, 10.056, 22.723], [5.77, 2.733, 17.229], [4.043, 1.307, 23.007], [6.629, 10.058, 24.114], [5.155, 6.56, 22.722], [6.76, 10.234, 11.832], [10.234, 8.341, 19.273], [4.1, 3.335, 15.925], [5.955, 6.088, 11.708], [1.933, 0.243, 14.552], [9.065, 9.798, 18.826], [0.994, 10.052, 19.177], [3.194, 7.108, 18.32], [7.052, 3.699, 13.448], [8.693, 7.423, 18.5], [8.427, 10.393, 13.575], [8.786, 2.582, 18.528], [9.276, 0.476, 15.634], [1.856, 7.244, 15.761], [3.218, 9.558, 13.402], [4.497, 7.595, 14.723], [6.803, 8.372, 14.805], [2.786, 9.777, 16.452], [7.212, 4.606, 19.019], [3.286, 5.118, 16.488], [7.689, 6.472, 20.26], [4.23, 5.014, 11.833], [8.235, 1.809, 15.999]]}, "run_times": ["melt and quench of 2 cells with the learned potential PET-MAD, 64 runs (167 atoms): 3,238 to 5,527 s each on 4 vCPUs (AMD EPYC, Intel Xeon).", "r²SCAN relaxation, 128 runs (167 atoms): 131 to 953 s each on 16 vCPUs (AMD EPYC, Intel Xeon).", "HSE06 single point, 4 runs (167 atoms): 482 to 805 s each on 16 vCPUs (AMD EPYC, Intel Xeon)."]}